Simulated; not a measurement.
{"formula": "HfZrB4", "space_group": "P6/mmm", "property": "plasma frequency and Fermi velocity", "method": {"name": "r²SCAN", "program": "The DFT code and BoltzTraP2 26.3.1", "known_error": "In our tests on 28 metals, its plasma frequencies missed the measured ones by 13% in the median and were mostly too high, most of all in the magnets Fe and FeSn, at 1.7 and 2.6 times the measured."}, "notes": ["BoltzTraP2 interpolated the bands from 595 irreducible k-points. The sums over the Fermi surface are at 300 K, without spin–orbit coupling. The plasma frequency is Drude's, unscreened. All electrons are taken to have one mean free path λ, which isn't calculated. Correlations that make electrons heavier are left out."], "structure": {"cell": {"a": 3.152, "c": 7.03}, "sites": [["Hf", "1a", 0, 0, 0], ["Zr", "1b", 0, 0, 0.5], ["B", "4h", "1/3", "2/3", 0.246]], "relaxed_in": "r²SCAN", "starting_structure": "a calculated one from the Open Quantum Materials Database"}, "values": {"plasma_frequency_eV": 4.63, "rms_fermi_velocity_1e5_m_per_s": 9.83, "resistivity_times_mean_free_path_1e-16_ohm_m2": 23.1, "lowest_plasma_frequency_eV": 4.32, "highest_plasma_frequency_eV": 4.77, "resistivity_times_mean_free_path_along_best_axis_1e-16_ohm_m2": 21.6, "resistivity_times_mean_free_path_along_worst_axis_1e-16_ohm_m2": 27.0}, "ground_state": {"method": "r²SCAN", "program": "dft", "energy_above_hull_meV_per_atom": 0, "magnetic_order": "none"}, "notes_on_the_results": {"notes": ["The plasma frequency is 4.77 eV in the ab plane and 4.32 along c, with a root mean square of 4.63. On their own k-mesh, these sums have 0.085 states per eV and atom at the Fermi level.", "The resistivity times λ is 21.6 × 10⁻¹⁶ Ω m² in the ab plane and 27.0 along c, with a harmonic mean of 23.1."]}, "run_times": {"this_property": ["r²SCAN single point with band energies, 5 runs (6 atoms, 882 k-points): from 11 s (bands at 108 k-points) to 13 s (bands at 288 k-points) on 4 vCPUs (AMD EPYC), summing to 59 s.", "BoltzTraP2, band interpolation and Boltzmann transport, 3 runs (6 atoms, 4 bands): from 8 s (108 irreducible k-points) to 12 s (595 irreducible k-points) on 4 vCPUs (Intel Xeon), summing to 29 s.", "Together these used 5.9 vCPU-minutes."]}}